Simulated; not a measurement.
{"formula": "VW2Se2S4", "space_group": "P3m1", "property": "effective masses", "method": {"name": "r²SCAN+rVV10 without spin–orbit coupling or phonons, as the bare bands' conductivity masses, averaged over each edge's carriers at 300 K", "program": "The DFT code and BoltzTraP2 26.3.1", "known_error": "Our tests don't cover masses that fail their checks, or that are from a gap under 0.1 eV."}, "notes": ["Values are capped at 50 mₑ. A heavier mass is only rough, and the interpolation's noise can make it far too light.", "The remaining notes are on the crystal's structure and ground state.", "r²SCAN+rVV10 can choose the wrong magnetic order, or give one to a crystal that really has none."], "caution": "Some of these results are doubtful; see the notes after them.", "values": {"electron_mass_mₑ": null, "hole_mass_mₑ": null}, "structure": {"cell": {"a": 3.212, "c": 19.498}, "sites": [["V", "1a", 0, 0, 0], ["W", "1a", 0, 0, 0.3546], ["W", "1b", "1/3", "2/3", 0.6732], ["Se", "1b", "1/3", "2/3", 0.0828], ["Se", "1b", "1/3", "2/3", 0.9172], ["S", "1a", 0, 0, 0.5938], ["S", "1a", 0, 0, 0.7527], ["S", "1b", "1/3", "2/3", 0.2752], ["S", "1b", "1/3", "2/3", 0.434]], "relaxed_in": "r²SCAN+rVV10", "starting_structure": "a calculated one from the Alexandria database"}, "ground_state": {"method": "r²SCAN+rVV10", "program": "dft", "energy_above_hull_meV_per_atom": 25, "magnetic_order": "ferromagnetic", "kind_of_order_is_decided_in_this_method": false}, "notes_on_the_results": {"notes": ["Carrier masses, by BoltzTraP2 on the DFT code's bands in r²SCAN+rVV10 without spin–orbit coupling, whose gap is 0.10 eV. They are averaged over the carriers in all of a band edge's valleys at 300 K, with one relaxation time. Below, k is in the reciprocal axes of the conventional cell. The figures in these notes are only a guide, and aren't given as values.", "Electrons, whose edge lies at a point near k = (0.42, 0, 0): 0.48 mₑ in the ab plane and 23000 along c, with a harmonic mean of 0.73. Their density-of-states mass, that of one band with both spins which would hold as many carriers as all their valleys do, is 3.09 mₑ. At the edge's own wavevector, the next band of its spin lies 2.00 eV higher. Among the states within 0.1 eV of the edge, that vertical distance falls to about 1.68 eV. The other spin's edge lies about 0.49 eV higher.", "Holes, whose edge lies at A: 0.73 mₑ in the ab plane and 4.67 along c, with a harmonic mean of 1.01. Their density-of-states mass, that of one band with both spins which would hold as many carriers as all their valleys do, is 0.80 mₑ. At the edge's own wavevector, the next band of its spin lies 0.44 eV lower. Among the states within 0.1 eV of the edge, that vertical distance falls to about 0.21 eV. The other spin's edge lies about 0.03 eV lower.", "With a gap under 0.1 eV the masses are unsure, since a slight error in the levels could close it, or change a light mass greatly.", "The remaining notes are on the crystal's structure and ground state.", "The magnetic order is undecided, since the lowest states are too close to rank with confidence.", "The V ions lie on a symmetry axis and, by a rough count from the net moment, may have their d level partly filled, and no run started from a Jahn–Teller distortion that alternates from ion to ion. So r²SCAN+rVV10 could have missed a gap that needs such a distortion, or an order of the orbitals or charges.", "Calculated moments can open a gap as narrow as this crystal's in one that is really a metal, as r²SCAN's do in TaSe₂, though a real gap may also be wider."]}, "run_times": {"this_property": ["r²SCAN+rVV10 single point with band energies, 7 runs (9 atoms, 900 k-points, spin-polarised): from 22 s (bands at 1 k-point) to 41 s (bands at 320 k-points) on 16 vCPUs (AMD EPYC), summing to 3.6 min.", "BoltzTraP2, band interpolation and Boltzmann transport (9 atoms, 6 bands, 690 irreducible k-points): 32 s on 4 vCPUs (AMD EPYC).", "Together these used 61 vCPU-minutes."]}}